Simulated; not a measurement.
{"formula": "Mg3V2Al18", "space_group": "Fd-3m", "property": "surface energy and work function", "of": {"face": "(1 0 0)", "terminations": ["4 Al, with Al at 0.64 Å beneath it as cut", "2 Al, with MgAl4 at 0.71 Å beneath it as cut"]}, "method": {"name": "r²SCAN on a slab", "program": "dft", "known_error": "In our r²SCAN tests, work functions were 0.2 eV too low on average and up to 0.7 (37 faces of 16 crystals), and five elements' mean surface energies within 21% of measurement; compounds' are untested."}, "notes": ["The surface stress is rough: in our test on one face of a metal, it went from 0.8 to 1.9 N/m with the mesh and the thickness.", "The cut breaks 24.8 Al–Al (2.69 to 2.91 Å), 19.1 Mg–Al (3.10 to 3.21 Å), 5.7 V–Al (2.57 to 2.79 Å) and 1.9 Mg–Mg (3.13 Å) bonds per nm², for the two new faces together.", "The slab's two sides differ, so its energy and stress are their means, and any pair of numbers is in the order of the terminations.", "The slab is bare and stoichiometric. A learned potential (PET-OMat) chose its cut and starting positions, from which r²SCAN relaxed it, with its middle held. A reconstruction may have been missed, and no other thickness was tried."], "structure": {"origin_choice": 2, "cell": {"a": 14.478}, "sites": [["Mg", "8a", 0.125, 0.125, 0.125], ["Mg", "16c", 0, 0, 0], ["V", "16d", 0.5, 0.5, 0.5], ["Al", "48f", 0.4856, 0.125, 0.125], ["Al", "96g", 0.0584, 0.0584, 0.3257]], "relaxed_in": "r²SCAN", "starting_structure": "a calculated one from the Materials Project", "slab": {"atoms": 92, "thickness_A": 14.5, "surface_cell": {"a": 10.24, "b": 10.24, "gamma": 90.0}}}, "values": {"mean_surface_energy_J_per_m2": 1.27, "work_function_eV": [4.24, 4.44], "mean_tensile_surface_stress_averaged_over_directions_N_per_m": 2.0, "outer_atoms_move_out_from_slab_middle_A": [{"Al": -0.09}, {"Al": -0.01}]}, "ground_state": {"method": "r²SCAN", "program": "dft", "energy_above_hull_meV_per_atom": 0, "magnetic_order": "none"}, "notes_on_the_results": {"notes": ["Another cut of this face gives 1.25 J/m², as the mean of its two sides."]}, "run_times": {"this_property": ["The learned potential PET-OMat, first guess at the structure, which DFT may not use (46 atoms): 10 s on 4 vCPUs (AMD EPYC).", "The learned potential PET-OMat, screening and relaxations of candidate slabs, 4 runs: from 97 s (at most 112 atoms, 1 face) to 5.3 min (at most 200 atoms, 5 faces) on 16 vCPUs (AMD EPYC), summing to 11 min.", "r²SCAN relaxation in a fixed cell, 5 runs (92 atoms, cell with vacuum): from 49 s (16 k-points, 5 steps) to 1.9 min (12 k-points, 6 steps) on 16 vCPUs (AMD EPYC), summing to 6.4 min.", "r²SCAN single point, 8 runs: from 49 s (92 atoms, 36 k-points, cell with vacuum) to 1.8 min (92 atoms, 24 k-points, cell with vacuum) on 16 vCPUs (AMD EPYC), summing to 11 min.", "Together these used 7.5 vCPU-hours.", "These runs were for 5 cuts of its faces together."]}}